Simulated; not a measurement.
{"formula": "Li3Sc2PaS6", "space_group": "C2/m", "property": "band gap", "method": {"name": "HSE06, without phonons or spin–orbit coupling", "program": "dft", "known_error": "In our tests HSE06 left no gap in two magnets that are measured to have one of about 1 eV or more."}, "notes": ["The calculation keeps the crystal's symmetry, so it could miss a gap that needs orbitals or charges to order, or atoms to pair.", "The remaining notes are on the crystal's structure and ground state.", "Few compounds of Pa have been made, so a missing competing phase is likelier than usual.", "A partly filled 5f shell has several states in r²SCAN, and a calculation can end in one that is up to 0.1 eV per atom above the lowest, with another gap and another ranking of the magnetic orders.", "r²SCAN puts the filled 5f levels of protactinium too high and the empty ones too low, which can close a gap.", "r²SCAN can give a metal moments that are too large, or that the real one lacks, and can choose the wrong order."], "caution": "Some of these results are doubtful; see the notes after them.", "values": {"band_gap_eV": 0.0}, "structure": {"cell": {"a": 6.53, "b": 11.311, "c": 6.522, "beta": 109.42}, "sites": [["Li", "2a", 0, 0, 0], ["Li", "4g", 0, 0.3306, 0], ["Sc", "4h", 0, 0.1664, 0.5], ["Pa", "2d", 0, 0.5, 0.5], ["S", "4i", 0.2376, 0, 0.7484], ["S", "8j", 0.2452, 0.1726, 0.253]], "relaxed_in": "r²SCAN", "starting_structure": "a calculated one from the Alexandria database"}, "ground_state": {"method": "r²SCAN", "program": "dft", "energy_above_hull_meV_per_atom": 41, "band_gap_eV": 0.0, "band_gap_with_spin_orbit_eV": 0.0, "magnetic_order": "antiferromagnetic"}, "notes_on_the_results": {"notes": ["HSE06's state is the lower of two that were found with the d or f orbitals filled differently, by 10 meV per atom.", "The remaining notes are on the crystal's structure and ground state.", "The ground state's moments on protactinium are the spins alone, without the orbital moments that spin–orbit coupling brings. The real moments on protactinium, and their order, may be quite different, or they may vanish."]}, "run_times": {"this_property": ["HSE06 single point with band energies, 2 runs (24 atoms, 32 k-points, bands at 6 k-points, spin-polarised): 5.0 to 20 min each on 32 vCPUs.", "PBEsol+U single point, 3 runs (24 atoms, 9 k-points, spin-polarised): 6 to 85 s each on 4 vCPUs, summing to 1.8 min.", "PBEsol+U single point (24 atoms, 9 k-points, spin-polarised): 67 s on 16 vCPUs (Intel Xeon).", "PBEsol+U search for the lowest filling of the orbitals (24 atoms, 9 k-points, spin-polarised, light settings): 36 s on 4 vCPUs (Intel Xeon).", "Together these used 14 vCPU-hours."]}}